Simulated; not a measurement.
{"formula": "MgSO4", "space_group": "Cmcm", "property": "point defect", "of": {"defect": "F on O's site", "site": ["O", "8f", 0, 0.2493, 0.0621]}, "method": {"name": "DD-RSH-CAM supercell at one k-point, with the atoms held where r²SCAN left them after a search in PBEsol, and corrected for its size", "program": "VASP 6.6.1, with our DFT code for the band gap and the permittivities, and pydefect 0.10.1 for the correction", "known_error": "Seventeen donors' levels were 0.19 eV from measured ones on average, but the six deeper than 0.1 eV were 0.4 off and the worst 1.7."}, "notes": ["VASP then ran DD-RSH-CAM on four of the defect's structures and on the perfect cell, with the atoms held. Those are the states that were stable in r²SCAN or might become so, and the hybrid hasn't tested any other charge. The valence-band top is the perfect cell's highest level, moved by r²SCAN's step from its k-point to the true top, and the gap of 10.7 eV is DD-RSH-CAM's by our DFT code. DD-RSH-CAM's share of exact exchange falls from 100% at short range to 40% at long range, which is the inverse of the crystal's electronic permittivity, and is half way between at 0.3 Å.", "Only the nearest neighbours are listed, so longer bonds may be left out.", "In our tests on nine oxides of Zn, Cd or main-group metals, DD-RSH-CAM's gap was always wider than the measured one, by 0.7 eV on average. So this gap may be too wide, and levels may lie nearer one edge or both than is given.", "The remaining notes are on the crystal's structure and ground state.", "The gap in r²SCAN is typically 20 to 30% too narrow, by our tests."], "caution": "Some of these results are doubtful; see the notes after them.", "values": {"host_band_gap_eV": 10.7, "stable_charges": [1, -1], "transition_levels": [{"charges": "+1/-1", "above_valence_band_eV": 5.8, "below_conduction_band_eV": 4.9}]}, "structure": {"cell": {"a": 5.184, "b": 7.899, "c": 6.464}, "sites": [["Mg", "4a", 0, 0, 0], ["S", "4c", 0, 0.351, 0.25], ["O", "8f", 0, 0.2493, 0.0621], ["O", "8g", 0.2346, 0.4622, 0.25]], "relaxed_in": "r²SCAN", "starting_structure": "a measured one from the Crystallography Open Database"}, "ground_state": {"method": "r²SCAN", "program": "our DFT code", "energy_above_hull_meV_per_atom": 0, "magnetic_order": "none"}, "notes_on_the_results": {"notes": ["Charges from +1 to −1 were calculated, in a supercell of 96 atoms whose images lie 10.4 Å apart. There, at one mean-value k-point, away from Γ, VASP relaxed ten defect structures with PBEsol, and then, with r²SCAN, the best at each charge that the defect held. A relaxation stops, often at its first step in the second functional, once it is predicted to gain under 4 meV more in the first or 8 meV in the second, and that gain is counted. One that runs out of steps may have up to 50 meV left. The size correction (after Kumagai and Oba) uses a static permittivity of 5.0 to 8.6 by axis. Of two sites it is on the one that is lowest at a charge of +1, by 0.14 eV in PBEsol. Its other charges were started only there, and on another site its levels may differ.", "As the Fermi level rises through the gap, the defect's charge goes from +1 to −1. (+1/−1) lies 5.80 eV above the valence-band top and 4.90 eV below the conduction-band bottom. It takes more than one electron at once (negative U), and there the charge 0 lies 0.77 eV higher.", "Counting from the valence-band top, the study from r²SCAN's energies, in HSE06's gap of 7.8 eV, has (+1/0) unsettled at 3.39 eV; (0/−1) at 3.85 eV. That puts (0/−1) 3.94 eV below HSE06's conduction-band bottom. That study's energy at a charge of 0 isn't plain r²SCAN's, whose self-interaction tends to spread a carrier. The trapped hole's energy is taken from its orbital, as calculated in the same structure without that carrier.", "At a charge of +1, it has 1 S at 1.60 Å and 1 Mg at 2.18 Å, where O had 1 S at 1.46 Å and 1 Mg at 2.01 Å. At a charge of −1, it has 1 Mg at 1.87 Å, where O had 1 S at 1.46 Å and 1 Mg at 2.01 Å (of which 1 S is now 2.94 Å away), and lies 0.8 Å off the site, and one S atom has moved 0.9 Å away from the defect's site.", "At a charge of −1, DD-RSH-CAM leaves a force of 2.1 eV/Å, net of any in the perfect cell, on an atom, so that state might gain up to some tenths of an eV by relaxing. With self-interaction taken out, the study in r²SCAN traps a hole 3.85 eV from the valence-band top, at a charge of 0. Methods can differ by half an eV or more on such a carrier, even on one structure."]}, "run_times": {"this_property": ["Our DFT code, r²SCAN DFPT permittivity and Born charges with their ground state (12 atoms, 72 k-points, further k-points of its own for the field's response): 6 s on 16 vCPUs (AMD EPYC).", "Our DFT code, RPA@r²SCAN dielectric matrix at one q-point with its ground state (12 atoms, 4 k-points, 1,188 empty bands, 150 eV screening cutoff): 15 s on 16 vCPUs (AMD EPYC).", "Our DFT code, DD-RSH-CAM single point (12 atoms, 48 k-points): 15 s on 16 vCPUs (AMD EPYC).", "Our DFT code, DD-RSH-CAM's screened stand-in single point with band energies (12 atoms, 48 k-points, bands at 1 k-point): 18 s on 16 vCPUs (AMD EPYC).", "Our DFT code, r²SCAN single point (12 atoms, 72 k-points): 6 s on 4 vCPUs (AMD EPYC).", "Our DFT code, HSE06 single point with band energies (12 atoms, 48 k-points, bands at 1 k-point): 16 s on 16 vCPUs (AMD EPYC).", "Our DFT code, r²SCAN single point with band energies (12 atoms, 180 k-points, bands at 4 k-points): 10 s on 4 vCPUs (AMD EPYC).", "Our DFT code, r²SCAN DFPT Γ-point phonons, permittivity and Born charges with their ground state (12 atoms, 72 k-points, further k-points of its own for the field's response): 17 s on 16 vCPUs (AMD EPYC).", "pydefect, finite-size charge corrections, 15 runs: 2 to 4 s each on 4 vCPUs, summing to 39 s.", "Its runs, timed or not, include those on the perfect crystal, and the semilocal search for the defect's structures."]}}